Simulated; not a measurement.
{"formula": "Ca3UO6", "space_group": "P2_1/c", "property": "band gap", "method": {"name": "HSE06, without phonons or spin–orbit coupling, but for the values that name the coupling", "program": "dft", "known_error": "In our three tests on gaps that end in an empty f level, HSE06 without spin–orbit coupling lay 0 to 1.1 eV above the measured optical gap."}, "notes": ["The change that spin–orbit coupling makes to the gap is from HSE06 made self-consistent with it.", "Coordinates of k are in the reciprocal axes of the conventional cell.", "The remaining notes are on the crystal's structure and ground state.", "A real form can lie above another if it is made at high pressure or temperature. DFT can also misrank two forms, as r²SCAN puts rutile above anatase, and hcp Co above bcc."], "caution": "The crystal's structure or ground state is in some doubt; see the notes after the results.", "values": {"band_gap_eV": 4.07, "gap_type": "indirect", "valence_top_at": "Γ", "conduction_bottom_at": "zone-boundary point k = (0.5, 0, 0)", "least_direct_gap_eV": 4.11, "least_direct_gap_at": "Γ", "band_gap_with_spin_orbit_eV": 3.79, "least_direct_gap_with_spin_orbit_eV": 3.83}, "structure": {"cell": {"a": 5.713, "b": 5.954, "c": 10.013, "beta": 123.97}, "sites": [["Ca", "2a", 0, 0, 0], ["Ca", "4e", 0.224, 0.0541, 0.7409], ["U", "2d", 0.5, 0, 0.5], ["O", "4e", 0.1482, 0.1786, 0.4444], ["O", "4e", 0.2398, 0.7145, 0.4172], ["O", "4e", 0.3979, 0.0705, 0.2677]], "relaxed_in": "r²SCAN", "starting_structure": "a calculated one from the Materials Project"}, "ground_state": {"method": "r²SCAN", "program": "dft", "energy_above_hull_meV_per_atom": 25, "band_gap_eV": 2.41, "band_gap_with_spin_orbit_eV": 2.14, "magnetic_order": "none"}, "notes_on_the_results": {"notes": ["The remaining notes are on the crystal's structure and ground state.", "The crystal lies 25 meV per atom above another structure of this formula, one from the Materials Project in space group R-3."]}, "run_times": {"this_property": ["HSE06 single point with band energies, 2 runs (20 atoms): 63 s (18 k-points, bands at 1 k-point) and 3.2 min (36 k-points, bands at 7 k-points) on 16 vCPUs (AMD EPYC).", "HSE06+SOC single point with band energies (20 atoms, 18 k-points, bands at 1 k-point): 3.8 min on 32 vCPUs (AMD EPYC).", "Together these used 3.1 vCPU-hours."]}}